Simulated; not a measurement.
{"material": "amorphous Zn₅₄Ge₃₀W₁₆ oxide", "nominal_atomic_percent": {"Ge": 11.45, "O": 61.83, "W": 6.11, "Zn": 20.61}, "how_its_cells_were_made": "The learned potential PET-MAD-S 1.6 cooled 6 melts of about 99 atoms (starting temperature 3000 to 3600 K) at 66 to 79 K/ps, with its pressure corrected to DFT's, to 45% of their starting temperature, and then to 300 K in a few ps. VASP, in r²SCAN+rVV10 without spin, then relaxed each glass's atoms and volume at 0 K. Springs kept the hot anions from pairing. So fast a quench leaves more disorder than a real glass has, and the composition may really crystallise or unmix.", "cells": 6, "density": {"method": "The volume that VASP's r²SCAN+rVV10 gave after the learned potential's quench.", "known_error": "It was 4% from the measured density (root mean square) in 45 oxide glasses and dense films.", "g_per_cm3": 5.44}, "thermal_conductivity": {"method": "Calculated by the harmonic theory of Allen and Feldman, in r²SCAN+rVV10 without spin, by our plane-wave PAW DFT code. That relaxed each cell's atoms again at its volume, to 0.003 eV/Å, and found its force constants by perturbation theory, at 500 eV and Γ. They were interpolated to 4×4×4 wavevectors, with the long-ranged forces of the Born charges. A mode's diffusivity sums its couplings to the others by the heat flux, and we gave that sum's delta function a Gaussian's standard deviation of 0.98 to 1 meV, which is four spacings of the lower half of the modes. The modes have Bose–Einstein statistics, and the structure is frozen at every temperature. Anharmonicity, the long free paths of sound waves, any electrons' heat and a film's interfaces are left out.", "known_error": "It usually reads low, and it failed its check on films. For about 55 bulk oxide glasses at room temperature, it gave a median 0.8 of the measured value, and 0.65 to 1.1 for eight in ten. About a quarter of those were measured as diffusivities, which we multiplied by our own heat capacities. For 19 oxide and nitride films the median was 0.8 too, but that range was 0.5 to 1.6, and it predicted the changes between one laboratory's films no better than assuming none. In–Zn and In–Ga–Zn oxides read 0.45 to 0.75, and no oxide of Hf or Zr could be checked. Other temperatures are nearly unchecked, and the cold values can be much lower still, as Si₃N₄'s was at 100 K.", "numerical_tests": "In tests on three to fourteen oxide cells each, other k-points, a higher cutoff or HSE06 moved the value at 300 K by under 2%. Twice the atoms moved Al₂O₃'s by 2%, and SiO₂'s by −1 ± 8%. VASP's force constants, with our own sum, agreed within 3% in two cells.", "at_300_k_w_per_m_k": 0.608, "its_standard_error_over_the_cells": 0.01, "by_cell_at_300_k_w_per_m_k": {"1": 0.561, "2": 0.58, "3": 0.637, "4": 0.641, "5": 0.589, "6": 0.638}, "thermal_diffusivity_at_300_k_mm2_per_s": 0.256, "by_temperature_w_per_m_k": {"100 K": 0.372, "150 K": 0.471, "200 K": 0.534, "250 K": 0.577, "300 K": 0.608, "400 K": 0.647, "500 K": 0.67, "600 K": 0.684}}, "minimum_thermal_conductivity": {"method": "Cahill and Pohl's formula, for comparison, with the speeds of sound from Voigt's averages of VASP's r²SCAN+rVV10 elastic constants. For those a learned potential proposed how the ions follow a strain.", "known_error": "For about 75 oxides and nitrides, the value at 300 K was a median 1.0 times the measured one, and 0.7 to 1.6 for eight in ten. Such cells' Young's moduli average about a fifth under the measured ones, so the speeds are probably a tenth low.", "longitudinal_and_transverse_speeds_km_per_s": [4.22, 2.22], "at_300_k_w_per_m_k": 0.8, "at_high_temperature_w_per_m_k": 0.87}, "thermodynamics": {"method": "Our harmonic sums over the same r²SCAN+rVV10 modes of our DFT code, at constant volume.", "known_error": "They weren't checked against measurements. They leave out anharmonicity, expansion, the glass transition and the configurational entropy.", "heat_capacity_j_per_g_k": {"100 K": 0.204, "150 K": 0.288, "200 K": 0.351, "250 K": 0.399, "300 K": 0.435, "400 K": 0.484, "500 K": 0.513, "600 K": 0.531}, "vibrational_entropy_at_300_k_j_per_k_and_mole_of_atoms": 21.6, "zero_point_energy_mev_per_atom": 69.4}, "vibrations": {"method": "Our sums over the same harmonic r²SCAN+rVV10 modes and Allen–Feldman diffusivities of our DFT code, with the cells pooled. A participation ratio is 1 where all atoms share a mode's energy equally.", "known_error": "They weren't checked against measurements. In four cells of various glasses, VASP's wavenumbers agreed within about 5 cm⁻¹ (root mean square). So small a cell describes the lowest band poorly, and overstates a localised mode's participation ratio.", "columns": ["per cent of the modes", "their mean diffusivity in mm²/s", "per cent of the conductivity at 300 K", "their mean participation ratio at Γ", "per cent of the infrared intensity at Γ, by the Born charges of every cell"], "by_wavenumber_per_cm": {"0 to 100": [12.7, 0.432, 28.3, 0.29, 1.1], "100 to 200": [20.5, 0.326, 33.4, 0.38, 5.1], "200 to 300": [16.3, 0.236, 17.8, 0.4, 9.4], "300 to 400": [12.4, 0.17, 8.9, 0.31, 10.1], "400 to 500": [9.4, 0.121, 4.1, 0.17, 12.7], "500 to 600": [7.8, 0.118, 2.8, 0.13, 12.1], "600 to 700": [4.1, 0.099, 1.0, 0.07, 11.7], "700 to 800": [7.4, 0.139, 2.0, 0.12, 20.6], "800 to 900": [6.2, 0.161, 1.5, 0.12, 13.0], "900 to 1000": [3.0, 0.065, 0.2, 0.06, 4.1], "1000 to 1100": [0.3, 0.007, 0.0, 0.04, 0.1]}}, "dielectric_response": {"method": "Perturbation theory in r²SCAN+rVV10 by our DFT code, on a shifted 2×2×2 mesh, with the ions' part from the harmonic modes at Γ. One soft mode can dominate that part in a cell, so these are medians over every cell.", "known_error": "These weren't themselves checked against measurements. In 356 oxide cells both constants were a median 2% above those of a method in VASP, whose static constant erred by about 25% against measured oxides. That one was 1.6 to 1.8 times too high for five of nine films with much La or Zr, and only 0.4 to 0.6 of the four highest measured constants, those of Nb₂O₅, SrTa₂O₆, LaLuO₃ and a bismuth borate.", "electronic_dielectric_constant": 3.61, "static_dielectric_constant": 11.8, "mean_born_charges_e": {"Ge": 3.44, "O": -1.9, "W": 5.24, "Zn": 2.23}}, "run_times": ["r²SCAN+rVV10 relaxation, perturbation theory with a field and Allen–Feldman sums in our DFT code, 6 runs (97 to 102 atoms): 570 to 858 s each on 16 vCPUs (AMD EPYC)."]}